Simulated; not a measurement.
{"formula": "Ag3NbTe4", "space_group": "P-43m", "property": "electric field gradients and quadrupole couplings", "method": {"name": "r²SCAN+rVV10", "program": "dft", "known_error": "In our tests on 74 crystals, 83 quadrupole couplings of various elements lay typically 10% from the measured ones, and within 25% four times in five, though small ones can be far off."}, "notes": ["The gradients are for atoms at rest. Vzz is the tensor's principal value of largest size.", "Spin–orbit coupling is left out, which can move the gradients at and beside Te. In our tests it moved some heavy elements' by next to nothing, and Bi's in Bi₂Se₃ by over half.", "The remaining notes are on the crystal's structure and ground state.", "r²SCAN+rVV10 puts Cu's and Ag's filled d levels too high, so such a compound's gap is typically 0.6 to 1.1 eV too narrow, and can close."], "structure": {"cell": {"a": 6.336}, "sites": [["Ag", "3c", 0, 0.5, 0.5], ["Nb", "1b", 0.5, 0.5, 0.5], ["Te", "4e", 0.2533, 0.2533, 0.2533]], "relaxed_in": "r²SCAN+rVV10", "starting_structure": "a calculated one, made by putting other elements into a structure from the Materials Project or the Crystallography Open Database and relaxing it with the learned potential PET-OMat"}, "values": {"sites": {"Ag": {"Vzz_1e21_V_per_m2": -4.16, "asymmetry": 0.0, "Vzz_axis": "along ⟨100⟩"}, "Nb": {"Vzz_1e21_V_per_m2": 0.0}, "Te": {"Vzz_1e21_V_per_m2": -6.34, "asymmetry": 0.0}}}, "ground_state": {"method": "r²SCAN+rVV10", "program": "dft", "energy_above_hull_meV_per_atom": 9, "magnetic_order": "none"}, "notes_on_the_results": {"notes": ["Among the atoms of Ag, Vzz lies along 3 different directions.", "By Löwdin's projections, Ag's d orbitals hold 9.82 electrons, and dxy + dx²−y² − (dxz + dyz)/2 − dz² is +0.02, with z along the axis of Vzz. These counts move charge from anions to cations, so they compare only between sites with like neighbours, and to about 0.03 electron. A positive imbalance makes Vzz more positive, but uneven p orbitals, which aren't counted, often outweigh it."]}, "run_times": {"this_property": ["r²SCAN+rVV10 single point with electric field gradients (8 atoms, 256 k-points): 13 s on 4 vCPUs (AMD EPYC).", "r²SCAN+rVV10 single point (8 atoms, 256 k-points): 22 s on 4 vCPUs (AMD EPYC).", "Together these used 2.3 vCPU-minutes."]}}